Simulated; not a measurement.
{"material": "amorphous Ge₃₂Sb₃₂Se₃₆", "family": "infrared chalcogenide glasses", "design": {"base": "Ge", "second": "Se", "second_percent": 36, "third": "Sb", "third_percent": 32, "fourth": null, "fourth_percent": 0}, "nominal_atomic_percent": {"Ge": 32.0, "Sb": 32.0, "Se": 36.0}, "method": "A learned potential (a NEP) cooled 6 melts of about 100 atoms (starting temperature 1200 K) at 0.7 K/ps, under 0.3 GPa, and another, PET-MAD, annealed them. r²SCAN+rVV10 then relaxed each glass's atoms and volume at 0 K. The melts were cooled under a load, which was chosen to bring six trial glasses near their measured densities. So fast a quench leaves more disorder than a real glass has, and the composition may really crystallise or unmix. The cells were relaxed in r²SCAN+rVV10 at one k-point, without spin, first by VASP and then more tightly by our DFT code, which moved a cell's atoms by up to 1.68 Å. The density, the neighbours, the spectrum and HSE06's levels are our DFT code's, of the cells as it left them. The moduli, the formation energy and any dielectric constant are VASP's, of the cells as VASP had left them. A cell counts as relaxed if no force is over 0.15 eV/Å. A learned potential proposes how the ions follow a strain or a field, and directions in which it slides are pinned. That can leave one cell's modulus a fifth too high. The moduli are Voigt's averages, an upper bound. Neighbours are counted within 0.4 Å of the sum of their covalent radii but not across four-membered rings, and their means are over the atoms. The mean bond length averages each kind of bond's median. The formation energy is from the elements' crystals and molecules, whose runs had their own cutoff and k-meshes, with no correction. The electrons' responses are plain r²SCAN's. The spectrum is our DFT code's, of independent electrons on a 2×2×2 mesh, with the empty bands raised by HSE06's shift. Tauc's line is fitted where α is 100,000 to 400,000 per cm. The index is at 1550 nm, from that spectrum alone. The index leaves out the defects' absorption, below the Tauc gap or under 0.25 eV in r²SCAN. A nearly gapless cell's index can be a fifth from the others'. In plain r²SCAN the mean gap of the cells is 0.51 eV at Γ, but 0.22 eV on the spectrum's mesh, so a gap at Γ can overstate a cell's band gap.", "check_against_measurements": {"summary": "Against measurements on chalcogenide films and glasses, this method's mean error, and its root-mean-square error in a change, were: density 3% low and 4% (32 cases, and 1 with no value); Young's modulus 14% low and 20% (32 cases); index 7% high and 11% (18 cases); dielectric constant κ 4% high and 24% (8 cases, and 2 with no value); Tauc gap 22% low and 29% (27 cases). Over amorphous materials of all sorts, they were 1% high and 2% for 50 bond lengths, and 1% high and 13% for 53 coordination numbers. Between like materials the Tauc gap did no better than predicting no change. There were too few cases to judge dielectric constant κ. No formation energy or thermal conductivity was compared. The check didn't have our DFT code's relaxation, spectra and levels, so the errors with those are untested.", "properties": {"density": {"bar": "met", "least_change_taken_as_resolved": "10%"}, "Young's modulus": {"bar": "missed, with an error in a change of 20%, against a bar of 13% and 44% for predicting no change", "least_change_taken_as_resolved": "22%"}, "refractive index": {"bar": "missed, with an error in a change of 11%, against a bar of 3.5% and 22% for predicting no change", "least_change_taken_as_resolved": "13%"}, "mean bond length": {"bar": "missed, with an error in a change of 2.7% among films, against a bar of 2% and 22% for predicting no change", "least_change_taken_as_resolved": "4%"}, "mean coordination number": {"bar": "missed, with an error in a change of 13% (15% among films), against a bar of 10% and 69% for predicting no change", "least_change_taken_as_resolved": "17%"}}, "failed": {"Tauc gap, between like materials": "an error in a change of 29%, against a bar of 9% and 24% for predicting no change"}}, "density_g_per_cm3": {"mean": 5.317, "standard_error": 0.035, "cells": 6}, "youngs_modulus_gpa": null, "refractive_index": {"mean": 4.441, "standard_error": 0.09, "cells": 6}, "tauc_gap_ev": {"mean": 0.548, "standard_error": 0.049, "cells": 6}, "mean_coordination": {"mean": 3.01, "standard_error": 0.013, "cells": 6}, "mean_bond_length_angstrom": {"mean": 2.603, "standard_error": 0.003, "cells": 6}, "formation_energy_ev_per_atom": {"mean": -0.037, "standard_error": 0.005, "cells": 6}, "reuss_lower_bound_on_youngs_modulus_gpa": null, "neighbours": {"Ge": {"Ge": {"number": 1.021, "median_distance_angstrom": 2.5}, "Sb": {"number": 0.974, "median_distance_angstrom": 2.698}, "Se": {"number": 1.786, "median_distance_angstrom": 2.435}}, "Sb": {"Ge": {"number": 0.974, "median_distance_angstrom": 2.698}, "Sb": {"number": 1.521, "median_distance_angstrom": 2.911}, "Se": {"number": 0.672, "median_distance_angstrom": 2.644}}, "Se": {"Ge": {"number": 1.588, "median_distance_angstrom": 2.435}, "Sb": {"number": 0.597, "median_distance_angstrom": 2.644}}}, "spectrum": {"note": "Near and below the gap it includes the defect states that so fast a quench leaves. There one cell's transition can dominate, and so coarse a mesh can exaggerate it. Points that those lowest transitions dominate are left out.", "photon_energy_ev": [1.0, 1.5, 2.0, 2.5, 3.0, 3.5], "epsilon_2": [6.735, 10.358, 13.145, 14.759, 15.167, 14.951]}, "each_cells_hse06_gap_between_levels_at_gamma_ev": [0.585, 0.812, 0.519, 0.677, 0.994, 0.689], "hse06_shift_of_the_spectrum_ev": 0.268, "each_cells_refractive_index": [4.653, 4.192, 4.712, 4.286, 4.539, 4.361], "notes_on_the_results": {"why_null": "Values of youngs_modulus_gpa and reuss_lower_bound_on_youngs_modulus_gpa that aren't known to be sound are left out.", "remarks": ["Cell 1 gave no response to a field. The electrons didn't reach self-consistency.", "Cell 2 gave no response to a field. As VASP had left it, its gap in r²SCAN is under 0.25 eV on the spectrum's finer mesh, which is too narrow for a finite field, and its response is left out.", "Cell 3 gave no response to a field. The electrons didn't reach self-consistency.", "Cell 4 gave no response to a field. As VASP had left it, its ε∞ was very uneven or far too large, as a level in the gap can make it, and is left out.", "HSE06's highest filled and lowest empty levels at Γ may be a defect's.", "HSE06's shift is how much further apart it puts the six levels on each side of the gap, on average, than r²SCAN does.", "Tauc's line is fitted to the cells' mean r²SCAN spectrum of independent electrons, raised by HSE06's shift, where α is 100,000 to 400,000 cm⁻¹.", "The cells that have a spectrum have a mean density of 5.317 g/cm³.", "These cells' mean spectrum absorbs at the index's wavelength (α is about 80,000 cm⁻¹), so that figure is the real part."]}, "run_times": ["melt and quench on a learned NEP in LAMMPS, and an anneal on PET-MAD-S 1.6, 6 runs (100 atoms): 1,137 to 1,495 s each on 4 vCPUs (AMD EPYC).", "r²SCAN+rVV10 relaxation in our DFT code, 6 runs (100 atoms): 75 to 372 s each on 8 vCPUs (AMD EPYC, Intel Xeon).", "r²SCAN optical spectrum and HSE06 levels in our DFT code, 6 runs (100 atoms): 114 to 236 s each on 16 vCPUs (AMD EPYC, Intel Xeon)."]}